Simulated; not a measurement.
{"property": "how strain changes a hop's barrier", "host": "zinc-blende AlAs", "formula": "AlAs", "defect": "an interstitial P", "symbol": "P_i", "method": "Plane-wave PAW DFT, in a supercell of 256 sites with one k-point away from Γ, Gaussian smearing of 0.01 eV and no symmetry, at 0 K and without vibrations, dispersion or spin–orbit coupling. The starts are the lowest form and the highest saddle of the lowest path for long-range travel that a search with elastic bands had found in r²SCAN, without strain and with an older build. r²SCAN relaxed the atoms to 0.005 eV/Å without strain, and to 0.01 at each strain of the series. The saddle, to twice those forces, came from a minimum-mode search that tested its curvature and order once but not its ends, and was mostly followed by relaxations across that mode and our own Newton steps along it. HSE06 and PBEsol each moved the atoms again, without strain. Each method has its own lattice and elastic constants, and its cutoff's middle is 450 eV in r²SCAN, 390 eV in HSE06 and 390 eV in PBEsol. Each relaxed cell was searched for lower electronic states. A strained one starts from the unstrained structure and magnetic order, so another form may come lower under strain. Dipoles come from the stress less the perfect supercell's, averaged over the defect's own symmetry. Charged formation energies have Kumagai and Oba's correction, with r²SCAN's static permittivity and its slope in the strain. Their dipoles take the band edge's own slope, in place of the program's estimated offset. A barrier is a plain difference of energies.", "known_error": "This kind missed its check against measurements. The main methods missed five measured migration volumes, all small, by 93% of their mean size on average. Only one was in a host with a gap, germanium, where r²SCAN has the right sign but over twice the size. No saddle's anisotropy was checked. A migration volume can depend on the supercell's size, mostly in oxides and Ge. In r²SCAN a larger supercell changed 13 of 77 migration volumes by over 10% and 0.5 Å³, with a median of 19% among those. Ten of them were among the 32 in oxides, and two among the five in Ge.", "definitions": "Strain and stress are positive in tension. The conventional cell's a lies along x and its b in the plane of x and y, and tensors are listed as xx, yy, zz, yz, xz and xy. The elastic dipole is minus the formation energy's slope in the strain, with the atoms' chemical potentials fixed. The relaxation volume is that energy's slope in the pressure, where 1 Å³ is 6.24 meV/GPa. It's the crystal's change of volume at a fixed number of sites. An atom's listed neighbours are only its nearest, and may leave out bonds that are over about a tenth longer. A charged defect's values depend on where its electrons go, and have the Fermi level tied to the valence band's top unless they name the conduction band. Where a strain splits either edge, dipoles and slopes take its mean. The barrier is the saddle's energy over the lowest form's, which needn't lie beside it, and leaves out the defect's formation. The migration dipole is the saddle's less the mean over the lowest form's orientations, and a positive migration volume means that pressure raises the barrier. Under biaxial strain the crystal is a film on the named plane with a free face, and under uniaxial stress a bar along the named direction with free sides, both by linear elasticity. Slopes are for the printed orientation under each equivalent plane or direction. The series takes at each sign the one that lowers the energy most, as if the defect could turn, and does so for the form and the saddle separately, so it gives the easiest copy of this hop, which needn't be enough for long-range travel. The barrier's slopes hold only while a strain splits the lowest form's orientations by less than kT.", "notes": ["Another saddle on the path lay within 0.15 eV of this one, and could become the highest under strain.", "Another form lay within 0.15 eV of the lowest, and could fall below it under strain.", "Another path's top lay within 0.15 eV of this saddle, and could come lower under strain.", "This charge needn't be the stable one at a given Fermi level.", "In HSE06 the program doubted the state or energy of the saddle (replaced_spins).", "In r²SCAN the search for lower electronic states lowered the saddle by 0.06 eV, and the values are for that lower state.", "The series has no value for the saddle at any strain, since its run didn't start in the same electronic state."], "host_crystal": {"space_group": "F-43m", "a_b_c_Å": {"r²SCAN": [5.679, 5.679, 5.679], "HSE06": [5.683, 5.683, 5.683], "PBEsol": [5.674, 5.674, 5.674]}, "volume_per_atom_Å3": {"r²SCAN": 22.89, "HSE06": 22.94, "PBEsol": 22.84}, "bulk_modulus_GPa": {"r²SCAN": 76, "HSE06": 76, "PBEsol": 72}, "elastic_constants_in_r²SCAN_GPa": {"C11": 116, "C12": 55, "C44": 58}, "band_gap_eV": {"r²SCAN": 1.81, "HSE06": 2.09, "PBEsol": 1.34}, "gap_under_pressure_meV_per_GPa": {"r²SCAN": -19.6, "HSE06": -21.4, "PBEsol": -23.3}}, "lowest_form": {"charge": 1, "net_spin_μB": 0, "structure_in_r²SCAN": {"point_group_within_0.04_Å": "m", "in_words": "One P lies between the sites, with 1 Al at 2.23 Å and 2 As at 2.35 Å. One Al has 1 P at 2.23 Å and 2 As at 2.36 Å, and lies 0.89 Å from a site of Al, which in the perfect crystal has 4 neighbours at a mean 2.46 Å. The host's other largest moves are As by 0.51 Å, As by 0.31 Å and As by 0.30 Å.", "nearest_atoms_Å": ["Al 0.26 -0.26 1.05", "P -0.26 0.26 -1.05", "As -1.12 -1.88 -1.52", "As 1.88 1.11 -1.52", "As 1.85 -1.85 1.77", "As -1.26 1.27 2.03"]}, "Bader_charges_and_volumes_in_r²SCAN": "P -0.91 e and 24.5 Å³; Al +2.06 e and 8.6 Å³; the perfect host's Al +2.11 e and 7.2 Å³; the perfect host's As -2.11 e and 38.6 Å³", "elastic_dipole_eV": {"r²SCAN": [6.8, 6.8, 17.2, 1.0, -1.0, -2.0], "HSE06": [6.4, 6.4, 16.8, 1.0, -1.0, -2.0], "PBEsol": [5.8, 5.8, 15.0, 0.9, -0.9, -1.7]}, "relaxation_volume_Å3": {"r²SCAN": 21.8, "HSE06": 20.9, "PBEsol": 19.7}, "relaxation_volume_with_the_Fermi_level_at_the_conduction_band_Å3": {"r²SCAN": 18.6, "HSE06": 17.4, "PBEsol": 16.0}}, "saddle": {"charge": 1, "net_spin_μB": 0, "structure_in_r²SCAN": {"point_group_within_0.04_Å": "m", "in_words": "One P has 1 As at 2.20 Å and 3 Al at 2.36 to 2.50 Å, and lies 1.00 Å from a site of As, which in the perfect crystal has 4 neighbours at a mean 2.46 Å. One As lies between the sites, with 1 P at 2.20 Å and 1 Al at 2.42 Å. The host's other largest moves are Al by 0.56 Å.", "nearest_atoms_Å": ["As 0.78 0.78 0.02", "P -0.78 -0.78 -0.02", "Al -1.73 -1.73 1.92", "Al 1.63 1.63 2.11", "Al 1.25 -1.68 -1.15", "Al -1.68 1.25 -1.15"]}, "Bader_charges_and_volumes_in_r²SCAN": "P -1.36 e and 29.1 Å³; As -0.61 e and 26.6 Å³", "elastic_dipole_eV": {"r²SCAN": [10.5, 10.5, 9.5, 2.6, 2.6, 6.0], "HSE06": [10.4, 10.4, 9.0, 3.0, 3.0, 5.6], "PBEsol": [9.7, 9.7, 7.7, 2.7, 2.7, 4.6]}, "relaxation_volume_Å3": {"r²SCAN": 21.5, "HSE06": 21.0, "PBEsol": 20.0}, "relaxation_volume_with_the_Fermi_level_at_the_conduction_band_Å3": {"r²SCAN": 18.4, "HSE06": 17.6, "PBEsol": 16.3}}, "hop": {"largest_moves_between_its_ends": "As by (1.1, -1.1, 0.0) Å", "barrier_eV": {"r²SCAN": 0.63, "HSE06": 0.73, "PBEsol": 0.58}, "migration_dipole_eV": {"r²SCAN": [0.2, 0.2, -0.7, 2.6, 2.6, 6.0], "HSE06": [0.5, 0.5, -0.9, 3.0, 3.0, 5.6], "PBEsol": [0.8, 0.8, -1.2, 2.7, 2.7, 4.6]}, "migration_volume_Å3": {"r²SCAN": -0.2, "HSE06": 0.1, "PBEsol": 0.3}, "slopes_of_the_barrier": {"meV_per_%_of_biaxial_strain": {"(0 0 1)": {"r²SCAN": -12, "HSE06": -18, "PBEsol": -28}, "(0 1 0), (1 0 0)": {"r²SCAN": 7, "HSE06": 8, "PBEsol": 12}}, "meV_per_%_of_strain_under_uniaxial_stress": {"[1 1 0]": {"r²SCAN": -67, "HSE06": -67, "PBEsol": -61}, "[1 -1 0]": {"r²SCAN": 56, "HSE06": 49, "PBEsol": 34}, "[1 0 -1], [0 1 -1]": {"r²SCAN": 30, "HSE06": 35, "PBEsol": 33}, "[0 1 1], [1 0 1]": {"r²SCAN": -22, "HSE06": -27, "PBEsol": -22}}}, "classical_rates_with_an_assumed_prefactor_of_1e13_per_s": {"at_400_°C": {"log10_of_hops_per_s": {"r²SCAN": 8.3, "HSE06": 7.5, "PBEsol": 8.6}, "factor_at_1_GPa_of_pressure": {"r²SCAN": 1.0, "HSE06": 0.99, "PBEsol": 0.97}, "range_of_the_methods_in_decades": 1.1}}}, "agreement_of_the_methods": "Each of the defect's volumes and slopes has 3 methods. Of the 10 that aren't close to zero, they agree on every sign, and their range is a median 15% of the largest size.", "series_in_r²SCAN": {"hydrostatic_pressure": {"volume_change_%": [-1.5, 0.0, 1.5], "pressure_GPa": [1.17, 0.0, -1.1], "lowest_form": {"mean_distance_from_P_to_its_1_nearest_Al_Å": [2.226, 2.229, 2.233]}, "saddle": {"mean_distance_from_P_to_its_1_nearest_As_Å": [null, 2.2, null]}, "barrier_eV": [null, 0.63, null]}, "biaxial_strain_on_(0 0 1)_unless_another_is_named": {"strain_%": [-2.0, -1.0, 0.0, 1.0, 2.0], "stress_GPa": [-2.55, -1.23, 0.0, 1.15, 2.24], "volume_change_per_unit_strain": 1.05, "lowest_form": {"plane": ["(0 0 1)", "(0 0 1)", null, "(0 1 0)", "(0 1 0)"], "mean_distance_from_P_to_its_1_nearest_Al_Å": [2.231, 2.23, 2.229, 2.234, 2.239]}, "saddle": {"mean_distance_from_P_to_its_1_nearest_As_Å": [null, null, 2.2, null, null]}, "barrier_eV": [null, null, 0.63, null, null]}, "uniaxial_stress_along_[1 1 0]_unless_another_is_named": {"strain_%": [-1.0, 0.0, 1.0], "stress_GPa": [-1.2, 0.0, 1.15], "volume_change_per_unit_strain": 0.52, "lowest_form": {"direction": ["[1 1 0]", null, "[1 0 -1]"], "mean_distance_from_P_to_its_1_nearest_Al_Å": [2.23, 2.229, 2.231]}, "saddle": {"mean_distance_from_P_to_its_1_nearest_As_Å": [null, 2.2, null]}, "barrier_eV": [null, 0.63, null]}}, "run_times": ["r²SCAN relaxation and search for lower states of the perfect supercell, in the DFT code (256 atoms): 180 s on 32 vCPUs (AMD EPYC).", "r²SCAN relaxation and search for lower states, in the DFT code (257 atoms): 223 s on 32 vCPUs (AMD EPYC).", "r²SCAN relaxations and searches for lower states under strain of the perfect supercell, in the DFT code, 6 runs (256 atoms): 357 to 1,077 s each on 32 vCPUs (AMD EPYC).", "r²SCAN relaxations and searches for lower states under strain, in the DFT code (257 atoms): 2,136 s on 32 vCPUs (Intel Xeon).", "r²SCAN saddle search and search for lower states, in the DFT code (257 atoms): 2,193 s on 32 vCPUs (Intel Xeon).", "r²SCAN saddle searches and searches for lower states under strain, in the DFT code (257 atoms): 5,902 s on 32 vCPUs (AMD EPYC).", "HSE06 relaxation and search for lower states of the perfect supercell, in the DFT code (256 atoms): 62 s on one H200.", "HSE06 relaxation and search for lower states, in the DFT code (257 atoms): 64 s on one H200.", "HSE06 saddle search and search for lower states, in the DFT code (257 atoms): 212 s on one H200.", "PBEsol relaxation and search for lower states of the perfect supercell, in the DFT code (256 atoms): 256 s on 16 vCPUs (AMD EPYC).", "PBEsol relaxation and search for lower states, in the DFT code (257 atoms): 209 s on 16 vCPUs (AMD EPYC).", "PBEsol saddle search and search for lower states, in the DFT code (257 atoms): 858 s on 16 vCPUs (Intel Xeon)."]}